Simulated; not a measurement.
{"formula": "AgCuCdSiS4", "space_group": "I-4", "property": "band gap's change with temperature", "method": {"name": "the non-adiabatic theory of Allen, Heine and Cardona, with r²SCAN's electrons and harmonic phonons from displaced atoms in a supercell, and a learned potential's thermal expansion", "program": "VASP 6.6.1, with our DFT code for the Born charges, the electronic permittivity and the expansion's effect on the gap; UPET 0.3.1 for the learned potentials; phonopy 4.13.0 to test the phonons; and our own scripts for the force constants, the longest polar waves, Fröhlich's estimate and the expansion", "known_error": "In our tests on tetrahedral group IV, III–V and II–VI semiconductors, 12 slopes near 300 K were typically 12% off measurement, mostly too gentle, and 15 zero-point shifts 40% off (most against the values in Miglio et al., arXiv:2011.12765), mostly too large in size, but other crystals may err far more: in LiH the method missed nearly all of the gap's measured fall from 0 to 300 K."}, "notes": ["Each shift, and each change of the cell, is from the static crystal, whose atoms are at rest. A band edge's shift is positive upward in energy. The edges' wave vectors are the ground state's, and a real or warm crystal may order its valleys otherwise. Excitons, spin–orbit coupling and the phonons' anharmonicity are left out.", "The thermal expansion is by the quasi-harmonic approximation to first order, in the learned potential PET-OMAD, on a structure that the potential relaxed and DFT didn't. Its strains are put on the cell that is given, and DFT gives their effect on the gap.", "Such potentials' expansions are typically 10 to 20% off measurement, and sometimes far more, and they often err on which axis expands more.", "The phonons were calculated in one supercell, of 64 atoms and with one wave vector for its electrons, and interpolated to a mesh of 18×18×18, with a correction for longer polar waves.", "A broadening of the levels by 20 meV leaves the polar phonons' part of the slope unsure by about 20%, and usually too steep.", "The interpolation has the atoms' dipoles but not their quadrupoles, which overstates the piezoelectric coupling to sound, and can steepen the gap's fall by a few hundredths of a meV/K.", "Fröhlich's binding, αħω, is what the field of the polar phonons alone would give a carrier at its band edge, and is only for comparison. Its mass is the square of the mean of √m over directions and over the edge's bands, a polar phonon's energy from the edge.", "The gap at 300 K is the ground state's gap plus the shift, so it has that gap's error.", "The remaining notes are on the crystal's structure and ground state.", "r²SCAN puts Cu's and Ag's filled d levels too high, so such a compound's gap is typically 0.6 to 1.1 eV too narrow, and can close."], "structure": {"cell": {"a": 5.555, "c": 10.663}, "sites": [["Ag", "2a", 0, 0, 0], ["Cu", "2b", 0, 0, 0.5], ["Cd", "2c", 0, 0.5, 0.25], ["Si", "2d", 0, 0.5, 0.75], ["S", "8g", 0.1992, 0.2644, 0.6291]], "relaxed_in": "r²SCAN", "starting_structure": "a calculated one from the Open Quantum Materials Database"}, "values": {"slope_at_300_K_meV_per_K": -0.32, "zero_point_shift_meV": -103, "shift_at_300_K_meV": -155, "change_from_0_to_300_K_meV": -52, "band_gap_at_300_K_in_r²SCAN_eV": 1.11, "by_vibrations_at_a_fixed_lattice": {"slope_at_300_K_meV_per_K": -0.22, "zero_point_shift_meV": -79, "shift_at_300_K_meV": -117}, "by_thermal_expansion": {"slope_at_300_K_meV_per_K": -0.09, "zero_point_shift_meV": -23, "shift_at_300_K_meV": -39}, "valence_edge_at_a_fixed_lattice": {"at": "Γ", "slope_at_300_K_meV_per_K": 0.1, "zero_point_shift_meV": 42, "shift_at_300_K_meV": 58}, "conduction_edge_at_a_fixed_lattice": {"at": "Γ", "slope_at_300_K_meV_per_K": -0.12, "zero_point_shift_meV": -37, "shift_at_300_K_meV": -59}, "frohlich_coupling": {"hole": 1.1, "electron": 0.51}, "frohlich_binding_meV": {"hole": 33, "electron": 16}, "frohlich_mass_m_e": {"hole": 0.93, "electron": 0.21}, "mean_electronic_permittivity": 6.5, "mean_static_permittivity": 9.5, "mean_polar_phonon_meV": 31, "mean_phonon_meV": 27, "rms_displacement_along_one_axis_pm": {"Si": {"0 K": 4.8, "300 K": 9.0}, "S": {"0 K": 5.2, "300 K": 10.7}, "Cu": {"0 K": 5.6, "300 K": 13.9}, "Ag": {"0 K": 5.4, "300 K": 16.0}, "Cd": {"0 K": 4.7, "300 K": 13.0}}, "volume_change_in_a_learned_potential_percent": {"0 K": 0.51, "300 K": 0.59}, "axes_change_at_300_K_in_a_learned_potential_percent": {"a": 0.4, "c": -0.22}}, "ground_state": {"method": "r²SCAN", "program": "our DFT code", "energy_above_hull_meV_per_atom": 11, "band_gap_eV": 1.27, "magnetic_order": "none"}, "notes_on_the_results": {"notes": ["A second learned potential, PET-MAD, gives its own expansion, likewise of a structure that it relaxed, which moves the gap by −22 meV at 0 K and −32 meV at 300 K, with a slope of −0.073 meV/K.", "Halving that mesh moves the shifts at 0 and 300 K by 8 and 3 meV, and the slope by 0.05 meV/K.", "In VASP's runs for the vibrations, the gap between the wave vectors of the ground state's edges is 1.27 eV before any shift.", "The real gap of some compounds of Cu or Ag widens with warming. If this is such a crystal, even the slope's sign may be wrong. After our tests, and with our DFT code, this method gave PbTe +0.03 meV/K in all and −0.08 at a fixed lattice, against a measured +0.3 to +0.5 (quoted in arXiv:1809.02643)."]}, "run_times": {"this_property": ["Our DFT code, r²SCAN single point, 8 runs (8 atoms): from 9 s (128 k-points) to 13 s (245 k-points) on 4 vCPUs (AMD EPYC), summing to 97 s.", "Our DFT code, r²SCAN DFPT permittivity and Born charges with their ground state (8 atoms, 128 k-points, further k-points of its own for the field's response): 30 s on 16 vCPUs (AMD EPYC).", "The learned potential PET-OMAD, relaxation, and quasi-harmonic phonons in supercells (8-atom unit cell): 2.8 min on 4 vCPUs (AMD EPYC).", "Our DFT code, r²SCAN single point with band energies, 7 runs (8 atoms, 4×4×4 k-mesh, bands at 24 k-points): 9 to 10 s each on 4 vCPUs, summing to 67 s.", "The learned potential PET-MAD, relaxation, and quasi-harmonic phonons in supercells (8-atom unit cell): 3.2 min on 4 vCPUs (AMD EPYC).", "Our DFT code, r²SCAN single point with band energies, 3 runs (8 atoms, 4×4×4 k-mesh, bands at 5 k-points): 8 to 9 s each on 4 vCPUs (AMD EPYC), summing to 25 s."]}}